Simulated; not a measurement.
{"formula": "BaAu2BiSb", "space_group": "P2_1/m", "property": "plasma frequency and Fermi velocity", "method": {"name": "r²SCAN+rVV10", "program": "The DFT code and BoltzTraP2 26.3.1", "known_error": "In our tests on 28 metals, its plasma frequencies missed the measured ones by 13% in the median and were mostly too high, most of all in the magnets Fe and FeSn, at 1.7 and 2.6 times the measured."}, "notes": ["BoltzTraP2 interpolated the bands from 4240 irreducible k-points. The sums over the Fermi surface are at 300 K, without spin–orbit coupling. The plasma frequency is Drude's, unscreened. All electrons are taken to have one mean free path λ, which isn't calculated. Correlations that make electrons heavier are left out."], "values": {"plasma_frequency_eV": 3.79, "rms_fermi_velocity_1e5_m_per_s": 6.78, "resistivity_times_mean_free_path_1e-16_ohm_m2": 25.0, "lowest_plasma_frequency_eV": 2.21, "highest_plasma_frequency_eV": 4.51, "resistivity_times_mean_free_path_along_best_axis_1e-16_ohm_m2": 19.1, "resistivity_times_mean_free_path_along_worst_axis_1e-16_ohm_m2": 55.0}, "structure": {"cell": {"a": 5.1, "b": 4.891, "c": 10.978, "beta": 91.66}, "sites": [["Ba", "2e", 0.2295, 0.25, 0.2524], ["Au", "2e", 0.2515, 0.25, 0.6172], ["Au", "2e", 0.83, 0.25, 0.0029], ["Bi", "2e", 0.3197, 0.25, 0.8746], ["Sb", "2e", 0.7476, 0.25, 0.5031]], "relaxed_in": "r²SCAN+rVV10", "starting_structure": "a calculated one, made by putting other elements into a structure from the Materials Project or the Crystallography Open Database and relaxing it with the learned potential PET-OMat"}, "ground_state": {"method": "r²SCAN+rVV10", "program": "dft", "energy_above_hull_meV_per_atom": 48, "magnetic_order": "none"}, "notes_on_the_results": {"notes": ["The plasma frequency is 4.51 eV along a, 4.24 along b and 2.21 along c, with a root mean square of 3.79. On their own k-mesh, these sums have 0.33 states per eV and atom at the Fermi level.", "The resistivity times λ is 19.1 × 10⁻¹⁶ Ω m² normal to the bc plane, 20.2 along b and 55.0 along c, with a harmonic mean of 25.0.", "The remaining notes are on the crystal's structure and ground state.", "The crystal lies 48 meV per atom above another structure of this formula, one from OQMD in space group P2_1/m too but with its atoms arranged differently."]}, "run_times": {"this_property": ["r²SCAN+rVV10 single point with band energies, 13 runs (10 atoms, 168 k-points): from 12 s (bands at 86 k-points) to 1.9 min (bands at 1,060 k-points) on 16 vCPUs, summing to 8.1 min.", "BoltzTraP2, band interpolation and Boltzmann transport, 4 runs (10 atoms, 5 bands): from 3 s (86 irreducible k-points) to 15 s (1,575 irreducible k-points) on 4 vCPUs, summing to 27 s.", "BoltzTraP2, band interpolation and Boltzmann transport (10 atoms, 5 bands, 4,240 irreducible k-points): 50 s on 32 vCPUs (AMD EPYC).", "Together these used 2.6 vCPU-hours."]}}